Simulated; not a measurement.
{"formula": "Tl3In3GeBr8", "space_group": "R-3m", "property": "relaxed structure and formation energy", "method": {"name": "r²SCAN+rVV10", "program": "our DFT code"}, "notes": ["A learned potential took the relaxation's first steps, and DFT finished it. No distortion of lower symmetry was looked for, except any that an order of spins or orbitals brings, so the crystal may be unstable against one.", "The values with spin–orbit coupling rest on a further run, with no atom moved. All the others leave it out. In our tests on six compounds, our DFT code and VASP differed by 0.01 eV per atom on average in the coupling's effect on the formation energy.", "The hull is built from a list of measured and predicted phases of these elements, in the same method. Most of those were relaxed by a learned potential and then loosely by DFT, which in a few left the potential's cell as it was.", "Without spin–orbit coupling, which lowers free atoms of Tl, Pb, Bi and Po, the cohesive energy is too high.", "A label such as Br1 counts that element's sites, in the structure's order.", "Our list of phases has no other structure of this formula, so none was compared.", "Without spin–orbit coupling, the gap in r²SCAN+rVV10 of a halide of Tl or Pb is typically about 10% too narrow.", "With spin–orbit coupling a gap in r²SCAN+rVV10 is usually too narrow, so it needn't be nearer the real one than the gap without."], "structure": {"cell": {"a": 9.218, "c": 22.675}, "sites": [["Tl", "9d", 0.5, 0, 0.5], ["In", "9e", 0.5, 0, 0], ["Ge", "3a", 0, 0, 0], ["Br", "6c", 0, 0, 0.2509], ["Br", "18h", 0.1459, 0.8541, 0.0723]], "relaxed_in": "r²SCAN+rVV10", "before_relaxation": {"source": "a calculated one from the Alexandria database", "space_group": "R-3m", "cell": {"a": 9.404, "c": 23.131}, "sites": [["Tl", "9d", 0.5, 0, 0.5], ["In", "9e", 0.5, 0, 0], ["Ge", "3a", 0, 0, 0], ["Br", "6c", 0, 0, 0.2511], ["Br", "18h", 0.1448, 0.8552, 0.0717]]}}, "values": {"formation_energy_eV_per_atom": -0.724, "energy_above_hull_meV_per_atom": 139, "cohesive_energy_eV_per_atom": 2.79, "band_gap_eV": 1.9, "gap_is_direct": true, "least_direct_gap_eV": 1.9, "density_g_per_cm3": 4.98, "volume_Å3_per_atom": 37.08, "magnetic_order": "none", "formation_energy_with_spin_orbit_eV_per_atom": -0.686, "band_gap_with_spin_orbit_eV": 1.77, "least_direct_gap_with_spin_orbit_eV": 1.77, "dimensions_of_bonding": 3, "is_polar": false, "nearest_neighbours_Å": {"Ge–Br": 2.85, "In–Br": 3.25, "Tl–Br": 3.28}, "neighbours": {"Tl": "6 Br (2 at 3.28 and 4 at 3.30 Å) [TlBr₆ octahedron, angles 75 to 105°]", "In": "6 Br (2 at 3.25 and 4 at 3.28 Å) [InBr₆ octahedron, angles 76 to 104°]", "Ge": "6 Br at 2.85 Å [GeBr₆ octahedron]", "Br1": "3 In at 3.25 Å and 3 Tl at 3.28 Å", "Br2": "1 Ge at 2.85 Å, 2 In at 3.28 Å and 2 Tl at 3.30 Å"}, "lowest_mixture_of_other_formulas": [{"formula": "TlInBr3", "space_group": "P-3", "share_of_atoms": 0.667, "formation_energy_eV_per_atom": -0.956, "structure_is_by_analogy": true}, {"formula": "InBr", "space_group": "Cmcm", "share_of_atoms": 0.133, "formation_energy_eV_per_atom": -0.741, "structure_is_from": "the Materials Project"}, {"formula": "TlBr", "space_group": "Pm-3m", "share_of_atoms": 0.133, "formation_energy_eV_per_atom": -0.954, "structure_is_from": "the Materials Project"}, {"formula": "Ge", "share_of_atoms": 0.067}], "energy_above_that_mixture_meV_per_atom": 139}, "notes_on_the_results": {"notes": ["Through its 6 Br, Tl shares edges with 4 Tl, 4 In and 2 Ge, and corners with 6 In. Through its 6 Br, In shares edges with 4 Tl, 4 In and 2 Ge, and corners with 6 Tl. Through its 6 Br, Ge shares edges with 6 Tl and 6 In.", "The formation energy is relative to hcp Tl, fcc In, diamond Ge and solid Br₂.", "No moments survive from a start with parallel spins.", "The band gap is direct, at Γ."], "on_the_method": {"known_error": "On compounds with a large volume per atom in our tests, it missed measured formation enthalpies by 0.06 eV per atom and volumes by 1.7% on average. Its competing phases and elements may have used any of our builds. Put on one zero, their energies agreed within 0.13 meV per atom in nine of ten, but about one magnetic run in fifty ended in another state."}}, "run_times": {"relaxation_and_ground_state": ["The learned potential PET-MAD, first guess at the structure, which DFT may not use (15 atoms): 13 s on 4 vCPUs (Intel Xeon).", "Our DFT code, r²SCAN+rVV10 single point, 2 runs (15 atoms, 16 k-points): 11 s and 24 s (spin-polarised) on 4 vCPUs (Intel Xeon).", "Our DFT code, r²SCAN+rVV10 relaxation (15 atoms, 16 k-points, 5 steps): 24 s on 4 vCPUs (Intel Xeon).", "Our DFT code, r²SCAN+rVV10 relaxation (15 atoms, 4×4×4 k-mesh, 3 steps): 5 s on 16 vCPUs (AMD EPYC).", "Our DFT code, r²SCAN+rVV10 single point with band energies (15 atoms, 16 k-points, bands at 30 k-points): 12 s on 16 vCPUs (Intel Xeon).", "Our DFT code, r²SCAN+rVV10 single point with band energies (15 atoms, 16 k-points, bands at 3 k-points): 10 s on 4 vCPUs (Intel Xeon).", "Our DFT code, r²SCAN+rVV10+SOC single point with band energies, 2 runs (15 atoms, 16 k-points): 13 s (bands at 8 k-points) and 21 s (with a search for the band edges over many further k-points) on 16 vCPUs (Intel Xeon).", "Together these used 19 vCPU-minutes."]}}